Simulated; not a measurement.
{"material": "amorphous Tm₀.₆Ga₀.₄O₁.₅ on InGaAs₂", "family": "amorphous insulators on silicon, germanium and other cubic channels", "design": {"channel": "InGaAs2", "host": "Tm", "guest": "Ga", "share": 0.4, "nitrogen": 0}, "what": "one periodic stack of amorphous Tm₀.₆Ga₀.₄O₁.₅ and InGaAs₂(001), with two interfaces", "formula": "Ga48In24Tm36As40O102", "method": "A stack is periodic, with two abrupt interfaces on InGaAs₂(001), and has no native oxide, interlayer, hydrogen or fixed charge. Both of the channel's faces end in Ga and In. The insulator has just enough extra anions to take the electrons of the faces' cut bonds. The channel is an unstrained, ordered cell of eight atoms, and not a random alloy. The insulator was melted and quenched between the faces by the learned potential PET-MAD, with every mass set to 25 u, under restraints that keep the channel whole, its back bonds free of anions, the anions apart and the film unpolarised. Then r²SCAN relaxed it for up to about eight steps at one k-point, with the channel's inner planes held, and lined up the two sides by the potentials at their atoms. The insulator's edges are medians over 6 cells of the glass alone, which PET-MAD quenched and r²SCAN relaxed. They are from PBE0 with 1/ε∞ of exact exchange, in one snapshot of PET-MAD's zero-point and 300 K vibrations. The channel's edges are HSE06's at r²SCAN's lattice, with the valence edge raised as spin–orbit coupling raises r²SCAN's. The code is our DFT code, but for the channel's lattice and spin–orbit shift and the glass's ε∞, which are VASP's.", "check_against_measurements": {"summary": "This method failed its check, against internal photoemission from one group on 12 channels and photoemission from seven groups on silicon. Between channels, a change in the insulator's conduction edge over the channel's valence edge was 0.68 eV off (root mean square), where 0.5 was allowed and predicting no change gives 0.70. A change of insulator was 0.69 eV off for electrons, against 0.64, and 0.87 for holes, against 0.92. Without silica, both were about twice as far off as predicting no change. Against internal photoemission, the conduction edges of insulators other than silica lay 0.5 eV too low on silicon, on average, and 0.5 eV too high on germanium. Barriers for holes were 0.7 eV too high on average, and Al₂O₃'s and HfO₂'s on silicon 0.9 to 2.3 eV too high. Nine of the alloy channels weren't compared, SiGe among them. The channel's gap, which the barrier for electrons subtracts, is unchecked, as are the density, the permittivity and the bonds.", "properties": {}}, "known_limit": "Where our DFT code holds a lanthanide's 4f shell in the core, it uses pslibrary's PAW files with an added f projector. That projector was set by agreement with VASP, so a repeat in VASP isn't wholly independent.", "caveats": ["The potential feels no long-range field, and it sets where the ions near the interface end up, and so the interface's dipole. Melting eight pairs again in r²SCAN moved their mean barriers by up to 0.7 eV, and the standard errors leave that out.", "A stack has a gap if r²SCAN gives it over 0.3 eV at its one k-point. The others are averaged in, and the mean is unsound if they are the majority.", "The learned potential treated Tm as Lu. DFT has Tm with its 4f shell in the core, so the edges leave out any 4f levels.", "By our own rule, a cell is partly crystallised if its cations' strongest Bragg peak is over half a perfect crystal's. Glassy ones have 0.15 to 0.4 of it, and some lie between.", "The hybrid's gaps of these glasses can miss those of real films by about 2 eV either way. Silica's is 9.9 eV against a measured 8.9 (Afanas'ev and Stesmans, 2000)."], "this_stack": {"electron_barrier_ev": 2.261, "hole_barrier_ev": 2.456, "r2scan_gap_at_one_k_point_ev": 1.522}, "mean_of_all_stacks": {"electron_barrier_ev": 2.121, "hole_barrier_ev": 2.596, "percent_with_a_gap": 100.0}, "partly_crystallised": false, "strongest_bragg_peak_of_the_cations": 0.273, "mean_atom_of_the_channel_faces": {"bonds_to_insulator_anions": 2.125, "bonds_to_insulator_cations": 0.25, "bonds_along_the_face": 0.0, "share_with_under_four_bonds": 0.062}, "largest_force_left_ev_angstrom": 0.077, "quench_ps": 14.7, "structure_from_learned_potential": {"lattice_angstrom": [[11.782, 0.0, 0.0], [0.0, 11.782, 0.0], [0.0, 0.0, 31.989]], "sites_fractional": [["Ga", 0.0151, 0.0115, 0.4627], ["In", 0.2332, 0.2349, 0.4597], ["Ga", 0.9972, 0.4841, 0.4591], ["In", 0.2937, 0.7724, 0.4708], ["Ga", 0.4983, 0.9876, 0.4425], ["In", 0.7884, 0.2785, 0.4561], ["Ga", 0.4688, 0.455, 0.4423], ["In", 0.773, 0.7205, 0.4794], ["As", 0.1141, 0.3688, 0.4129], ["As", 0.3772, 0.1261, 0.4105], ["As", 0.1256, 0.8676, 0.4214], ["As", 0.3839, 0.628, 0.4162], ["As", 0.6256, 0.3659, 0.4089], ["As", 0.8888, 0.1202, 0.4144], ["As", 0.6339, 0.8532, 0.4145], ["As", 0.8893, 0.6281, 0.4171], ["Ga", 0.9987, 0.2472, 0.3671], ["In", 0.2445, 0.9933, 0.368], ["Ga", 0.0029, 0.7523, 0.3706], ["In", 0.2471, 0.5007, 0.3685], ["Ga", 0.4983, 0.2458, 0.3658], ["In", 0.7468, 0.9955, 0.3687], ["Ga", 0.507, 0.7514, 0.3678], ["In", 0.7555, 0.5088, 0.3679], ["As", 0.1151, 0.125, 0.3223], ["As", 0.385, 0.375, 0.3223], ["As", 0.1151, 0.625, 0.3223], ["As", 0.385, 0.875, 0.3223], ["As", 0.6151, 0.125, 0.3223], ["As", 0.885, 0.375, 0.3223], ["As", 0.6151, 0.625, 0.3223], ["As", 0.885, 0.875, 0.3223], ["Ga", 0.0, 0.0, 0.2762], ["In", 0.25, 0.25, 0.2762], ["Ga", 0.0, 0.5, 0.2762], ["In", 0.25, 0.75, 0.2762], ["Ga", 0.5, 0.0, 0.2762], ["In", 0.75, 0.25, 0.2762], ["Ga", 0.5, 0.5, 0.2762], ["In", 0.75, 0.75, 0.2762], ["As", 0.1151, 0.375, 0.2302], ["As", 0.385, 0.125, 0.2302], ["As", 0.1151, 0.875, 0.2302], ["As", 0.385, 0.625, 0.2302], ["As", 0.6151, 0.375, 0.2302], ["As", 0.885, 0.125, 0.2302], ["As", 0.6151, 0.875, 0.2302], ["As", 0.885, 0.625, 0.2302], ["Ga", 0.0, 0.25, 0.1842], ["In", 0.25, 0.0, 0.1842], ["Ga", 0.0, 0.75, 0.1842], ["In", 0.25, 0.5, 0.1842], ["Ga", 0.5, 0.25, 0.1842], ["In", 0.75, 0.0, 0.1842], ["Ga", 0.5, 0.75, 0.1842], ["In", 0.75, 0.5, 0.1842], ["As", 0.1151, 0.125, 0.1381], ["As", 0.385, 0.375, 0.1381], ["As", 0.1151, 0.625, 0.1381], ["As", 0.385, 0.875, 0.1381], ["As", 0.6151, 0.125, 0.1381], ["As", 0.885, 0.375, 0.1381], ["As", 0.6151, 0.625, 0.1381], ["As", 0.885, 0.875, 0.1381], ["Ga", 0.9919, 0.004, 0.0935], ["In", 0.2422, 0.2603, 0.0934], ["Ga", 0.9985, 0.5079, 0.0924], ["In", 0.2534, 0.7503, 0.0892], ["Ga", 0.4944, 0.0065, 0.0949], ["In", 0.7445, 0.2543, 0.0923], ["Ga", 0.497, 0.51, 0.0891], ["In", 0.7481, 0.7542, 0.0898], ["As", 0.1292, 0.4039, 0.0464], ["As", 0.369, 0.1215, 0.0501], ["As", 0.1054, 0.8788, 0.0453], ["As", 0.394, 0.6431, 0.0373], ["As", 0.6152, 0.3846, 0.0432], ["As", 0.8823, 0.13, 0.0477], ["As", 0.6252, 0.9067, 0.0495], ["As", 0.8835, 0.6254, 0.0425], ["Ga", 0.0003, 0.2738, 0.0126], ["In", 0.1991, 0.0387, 0.0028], ["Ga", 0.0114, 0.7425, 0.998], ["In", 0.2474, 0.5295, 0.9884], ["Ga", 0.4798, 0.258, 0.0089], ["In", 0.7218, 0.0489, 0.9948], ["Ga", 0.5237, 0.7956, 0.9993], ["In", 0.7837, 0.4706, 0.9961], ["O", 0.2435, 0.8367, 0.624], ["O", 0.5505, 0.7267, 0.8975], ["Tm", 0.9878, 0.4454, 0.6348], ["Ga", 0.8308, 0.2127, 0.8295], ["Tm", 0.9152, 0.7433, 0.6245], ["Tm", 0.1421, 0.4646, 0.8849], ["O", 0.5281, 0.5229, 0.6684], ["O", 0.2809, 0.5232, 0.8437], ["O", 0.493, 0.927, 0.5754], ["O", 0.091, 0.9518, 0.765], ["Tm", 0.6483, 0.9701, 0.6134], ["Tm", 0.7359, 0.4584, 0.7655], ["O", 0.9088, 0.4596, 0.5713], ["Ga", 0.1593, 0.9542, 0.6041], ["O", 0.0826, 0.5356, 0.5046], ["O", 0.7247, 0.1673, 0.7016], ["Tm", 0.9608, 0.2457, 0.9194], ["O", 0.3203, 0.6071, 0.6115], ["O", 0.1056, 0.56, 0.6766], ["Tm", 0.2914, 0.9253, 0.6845], ["Ga", 0.3944, 0.704, 0.7755], ["O", 0.1456, 0.4277, 0.5971], ["O", 0.7262, 0.3912, 0.701], ["Tm", 0.4067, 0.1422, 0.6075], ["Ga", 0.0238, 0.3458, 0.7975], ["Ga", 0.5468, 0.8162, 0.6978], ["O", 0.9924, 0.0775, 0.8968], ["O", 0.1357, 0.2851, 0.6628], ["Ga", 0.5406, 0.9152, 0.5207], ["O", 0.0829, 0.2478, 0.7574], ["O", 0.0974, 0.4829, 0.7765], ["O", 0.97, 0.4192, 0.7102], ["Tm", 0.886, 0.2611, 0.7175], ["O", 0.9496, 0.9395, 0.5072], ["Ga", 0.4245, 0.2692, 0.787], ["O", 0.8099, 0.5967, 0.7366], ["Tm", 0.4307, 0.3661, 0.9062], ["O", 0.3672, 0.9282, 0.8576], ["O", 0.2481, 0.2424, 0.5255], ["O", 0.8653, 0.5787, 0.6445], ["O", 0.2458, 0.7506, 0.8997], ["O", 0.6526, 0.7288, 0.9795], ["O", 0.8699, 0.4176, 0.4826], ["Ga", 0.7941, 0.7665, 0.7332], ["Ga", 0.7846, 0.0267, 0.6894], ["O", 0.2948, 0.451, 0.68], ["O", 0.3792, 0.4632, 0.5479], ["O", 0.4001, 0.0545, 0.6645], ["O", 0.3071, 0.5117, 0.9266], ["Tm", 0.9335, 0.745, 0.8387], ["Ga", 0.0969, 0.72, 0.9178], ["Ga", 0.1509, 0.1193, 0.543], ["O", 0.4193, 0.7858, 0.6669], ["O", 0.1196, 0.6499, 0.9706], ["O", 0.9223, 0.1045, 0.8063], ["Tm", 0.6502, 0.7185, 0.8341], ["Ga", 0.0126, 0.0148, 0.8435], ["O", 0.2778, 0.2736, 0.8927], ["O", 0.0187, 0.716, 0.7786], ["Tm", 0.3108, 0.1061, 0.8723], ["O", 0.4832, 0.2081, 0.5479], ["O", 0.041, 0.3402, 0.8533], ["O", 0.038, 0.6206, 0.8793], ["O", 0.6234, 0.9477, 0.6801], ["O", 0.8246, 0.004, 0.6337], ["O", 0.5986, 0.3139, 0.9195], ["Tm", 0.6678, 0.154, 0.9053], ["Tm", 0.0357, 0.1513, 0.6391], ["O", 0.2196, 0.1096, 0.6], ["Ga", 0.6876, 0.6853, 0.9278], ["O", 0.4219, 0.8905, 0.4821], ["O", 0.3211, 0.999, 0.7454], ["O", 0.8162, 0.2919, 0.8801], ["O", 0.8591, 0.3273, 0.787], ["Tm", 0.7439, 0.9782, 0.7996], ["O", 0.704, 0.1257, 0.8399], ["O", 0.8732, 0.9198, 0.8508], ["Tm", 0.9893, 0.6045, 0.7242], ["O", 0.8196, 0.9309, 0.7341], ["O", 0.7042, 0.2746, 0.513], ["Tm", 0.6999, 0.434, 0.8893], ["Ga", 0.2338, 0.8479, 0.8542], ["O", 0.1643, 0.0628, 0.8369], ["Ga", 0.5303, 0.4925, 0.8219], ["O", 0.39, 0.3512, 0.4712], ["Tm", 0.1935, 0.1008, 0.7743], ["O", 0.0792, 0.8586, 0.8534], ["O", 0.7789, 0.7754, 0.7921], ["O", 0.1093, 0.1203, 0.4842], ["O", 0.6865, 0.9629, 0.9263], ["Ga", 0.2517, 0.4991, 0.7897], ["O", 0.5577, 0.491, 0.7643], ["O", 0.6936, 0.5232, 0.8288], ["O", 0.3231, 0.5897, 0.7469], ["O", 0.1775, 0.9583, 0.5443], ["O", 0.9263, 0.7677, 0.6929], ["Tm", 0.7534, 0.4299, 0.5439], ["O", 0.5234, 0.508, 0.8831], ["O", 0.4854, 0.2622, 0.734], ["Tm", 0.8715, 0.9502, 0.9164], ["Tm", 0.3859, 0.7725, 0.5928], ["O", 0.892, 0.2806, 0.6447], ["O", 0.6711, 0.7265, 0.6995], ["O", 0.7786, 0.7247, 0.8825], ["O", 0.5924, 0.0347, 0.7625], ["Tm", 0.8855, 0.0069, 0.5651], ["O", 0.3655, 0.1385, 0.8086], ["O", 0.6565, 0.8127, 0.5183], ["O", 0.7113, 0.0601, 0.5592], ["Ga", 0.2475, 0.3648, 0.6326], ["O", 0.5787, 0.0447, 0.4894], ["Ga", 0.9694, 0.5777, 0.5429], ["O", 0.055, 0.6596, 0.5822], ["Tm", 0.5408, 0.1088, 0.7033], ["O", 0.7104, 0.595, 0.525], ["Tm", 0.7085, 0.2805, 0.6442], ["O", 0.7528, 0.7943, 0.5997], ["O", 0.8945, 0.3403, 0.9765], ["O", 0.5892, 0.1459, 0.6319], ["O", 0.9843, 0.8137, 0.9451], ["O", 0.945, 0.0983, 0.6977], ["O", 0.1091, 0.363, 0.9383], ["O", 0.4859, 0.0901, 0.9018], ["O", 0.3887, 0.3182, 0.6188], ["O", 0.122, 0.995, 0.6627], ["O", 0.4836, 0.8116, 0.7522], ["O", 0.0075, 0.8857, 0.5937], ["Ga", 0.3854, 0.3191, 0.5288], ["Tm", 0.0053, 0.931, 0.7085], ["Tm", 0.2652, 0.6411, 0.6746], ["Tm", 0.4473, 0.434, 0.7164], ["O", 0.4734, 0.6479, 0.8207], ["Tm", 0.2194, 0.5522, 0.5573], ["O", 0.2884, 0.0871, 0.9475], ["O", 0.6576, 0.4158, 0.6018], ["O", 0.5637, 0.1396, 0.9803], ["Tm", 0.0716, 0.8093, 0.5367], ["Ga", 0.1444, 0.803, 0.7679], ["O", 0.2569, 0.7279, 0.5324], ["Tm", 0.534, 0.9071, 0.8954], ["Ga", 0.6193, 0.1543, 0.5286], ["Tm", 0.3882, 0.6342, 0.8852], ["O", 0.8197, 0.1207, 0.9449], ["O", 0.008, 0.1325, 0.5722], ["Tm", 0.7063, 0.5599, 0.674], ["O", 0.536, 0.6643, 0.5865], ["O", 0.3037, 0.3646, 0.7657], ["O", 0.9145, 0.7116, 0.5201], ["Tm", 0.1508, 0.3867, 0.7172], ["O", 0.1827, 0.7821, 0.7124], ["O", 0.1042, 0.1798, 0.9803], ["O", 0.4832, 0.344, 0.832], ["O", 0.5984, 0.8937, 0.8326], ["Ga", 0.6679, 0.7085, 0.5629], ["Tm", 0.4528, 0.9666, 0.7914], ["O", 0.2694, 0.778, 0.8019], ["Ga", 0.2258, 0.2576, 0.9491], ["O", 0.4553, 0.8986, 0.961], ["Tm", 0.481, 0.4939, 0.6048], ["Ga", 0.4427, 0.0553, 0.9581], ["O", 0.3683, 0.3136, 0.9717], ["O", 0.7441, 0.5385, 0.9381]]}, "structure_after_r2scan": {"lattice_angstrom": [[11.782, 0.0, 0.0], [0.0, 11.782, 0.0], [0.0, 0.0, 31.989]], "sites_fractional": [["Ga", 0.0134, 0.0019, 0.463], ["In", 0.2294, 0.2251, 0.4609], ["Ga", 0.9937, 0.4785, 0.4591], ["In", 0.2922, 0.7657, 0.4714], ["Ga", 0.4955, 0.9824, 0.443], ["In", 0.7857, 0.2717, 0.4556], ["Ga", 0.4659, 0.449, 0.4446], ["In", 0.7707, 0.7134, 0.481], ["As", 0.1132, 0.3629, 0.4138], ["As", 0.3768, 0.1231, 0.411], ["As", 0.1258, 0.861, 0.4213], ["As", 0.3847, 0.6231, 0.4167], ["As", 0.6232, 0.3623, 0.4095], ["As", 0.8896, 0.1156, 0.4144], ["As", 0.6321, 0.8493, 0.4148], ["As", 0.8886, 0.6262, 0.4175], ["Ga", 0.9971, 0.245, 0.3674], ["In", 0.2429, 0.9909, 0.3687], ["Ga", 0.0016, 0.7503, 0.3707], ["In", 0.2451, 0.4978, 0.3695], ["Ga", 0.4962, 0.244, 0.366], ["In", 0.745, 0.9935, 0.3693], ["Ga", 0.505, 0.7492, 0.3679], ["In", 0.7534, 0.5066, 0.3688], ["As", 0.1151, 0.125, 0.3223], ["As", 0.385, 0.375, 0.3223], ["As", 0.1151, 0.625, 0.3223], ["As", 0.385, 0.875, 0.3223], ["As", 0.6151, 0.125, 0.3223], ["As", 0.885, 0.375, 0.3223], ["As", 0.6151, 0.625, 0.3223], ["As", 0.885, 0.875, 0.3223], ["Ga", 0.0, 0.0, 0.2762], ["In", 0.25, 0.25, 0.2762], ["Ga", 0.0, 0.5, 0.2762], ["In", 0.25, 0.75, 0.2762], ["Ga", 0.5, 0.0, 0.2762], ["In", 0.75, 0.25, 0.2762], ["Ga", 0.5, 0.5, 0.2762], ["In", 0.75, 0.75, 0.2762], ["As", 0.1151, 0.375, 0.2302], ["As", 0.385, 0.125, 0.2302], ["As", 0.1151, 0.875, 0.2302], ["As", 0.385, 0.625, 0.2302], ["As", 0.6151, 0.375, 0.2302], ["As", 0.885, 0.125, 0.2302], ["As", 0.6151, 0.875, 0.2302], ["As", 0.885, 0.625, 0.2302], ["Ga", 0.0, 0.25, 0.1842], ["In", 0.25, 0.0, 0.1842], ["Ga", 0.0, 0.75, 0.1842], ["In", 0.25, 0.5, 0.1842], ["Ga", 0.5, 0.25, 0.1842], ["In", 0.75, 0.0, 0.1842], ["Ga", 0.5, 0.75, 0.1842], ["In", 0.75, 0.5, 0.1842], ["As", 0.1151, 0.125, 0.1381], ["As", 0.385, 0.375, 0.1381], ["As", 0.1151, 0.625, 0.1381], ["As", 0.385, 0.875, 0.1381], ["As", 0.6151, 0.125, 0.1381], ["As", 0.885, 0.375, 0.1381], ["As", 0.6151, 0.625, 0.1381], ["As", 0.885, 0.875, 0.1381], ["Ga", 0.9929, 0.0024, 0.0934], ["In", 0.2429, 0.2595, 0.0934], ["Ga", 0.9991, 0.5063, 0.0925], ["In", 0.2542, 0.7483, 0.0891], ["Ga", 0.4952, 0.005, 0.0951], ["In", 0.7451, 0.2527, 0.0921], ["Ga", 0.4967, 0.5084, 0.0889], ["In", 0.7493, 0.7517, 0.0901], ["As", 0.1291, 0.4021, 0.0466], ["As", 0.366, 0.1155, 0.0511], ["As", 0.1023, 0.872, 0.0461], ["As", 0.393, 0.6389, 0.0373], ["As", 0.6123, 0.38, 0.0433], ["As", 0.8818, 0.1255, 0.0478], ["As", 0.626, 0.9034, 0.0504], ["As", 0.8817, 0.6197, 0.0433], ["Ga", 0.0013, 0.2698, 0.0137], ["In", 0.1975, 0.0292, 0.0034], ["Ga", 0.0091, 0.7332, 0.9982], ["In", 0.2426, 0.5277, 0.9881], ["Ga", 0.4777, 0.2505, 0.0096], ["In", 0.72, 0.0426, 0.9947], ["Ga", 0.5231, 0.7898, 0.0009], ["In", 0.783, 0.4628, 0.9971], ["O", 0.2361, 0.8205, 0.6253], ["O", 0.546, 0.7138, 0.8998], ["Tm", 0.9833, 0.4325, 0.6349], ["Ga", 0.841, 0.1987, 0.831], ["Tm", 0.9116, 0.7297, 0.625], ["Tm", 0.135, 0.4584, 0.8868], ["O", 0.5226, 0.5079, 0.6693], ["O", 0.2725, 0.5146, 0.8445], ["O", 0.4874, 0.9198, 0.5762], ["O", 0.0711, 0.9315, 0.7707], ["Tm", 0.6443, 0.9576, 0.6147], ["Tm", 0.7294, 0.4415, 0.7662], ["O", 0.9062, 0.4468, 0.5709], ["Ga", 0.1542, 0.9399, 0.6052], ["O", 0.0794, 0.5284, 0.5046], ["O", 0.7204, 0.1532, 0.7027], ["Tm", 0.958, 0.233, 0.9214], ["O", 0.318, 0.5955, 0.6113], ["O", 0.0969, 0.5509, 0.6763], ["Tm", 0.2853, 0.9137, 0.6861], ["Ga", 0.3847, 0.6933, 0.7766], ["O", 0.1424, 0.4177, 0.5969], ["O", 0.7202, 0.3762, 0.7015], ["Tm", 0.4025, 0.1282, 0.6083], ["Ga", 0.0211, 0.33, 0.7985], ["Ga", 0.5395, 0.8031, 0.6981], ["O", 0.9945, 0.0609, 0.9019], ["O", 0.1272, 0.275, 0.6617], ["Ga", 0.5358, 0.9085, 0.5214], ["O", 0.0787, 0.2368, 0.7564], ["O", 0.0891, 0.4693, 0.7764], ["O", 0.9644, 0.4073, 0.7095], ["Tm", 0.8824, 0.2491, 0.7175], ["O", 0.9464, 0.9261, 0.5062], ["Ga", 0.4096, 0.2565, 0.7881], ["O", 0.8027, 0.5813, 0.7373], ["Tm", 0.4269, 0.3557, 0.9064], ["O", 0.3708, 0.9154, 0.8602], ["O", 0.2485, 0.2274, 0.5265], ["O", 0.8578, 0.5657, 0.6431], ["O", 0.2434, 0.745, 0.9007], ["O", 0.6509, 0.7211, 0.9816], ["O", 0.8656, 0.4113, 0.4817], ["Ga", 0.7863, 0.7514, 0.7341], ["Ga", 0.7831, 0.0141, 0.6902], ["O", 0.2882, 0.4404, 0.6797], ["O", 0.3774, 0.4523, 0.5476], ["O", 0.394, 0.044, 0.6666], ["O", 0.3042, 0.5029, 0.9272], ["Tm", 0.9252, 0.7307, 0.84], ["Ga", 0.0892, 0.721, 0.9155], ["Ga", 0.148, 0.1062, 0.5441], ["O", 0.4131, 0.7751, 0.6664], ["O", 0.1175, 0.6473, 0.9698], ["O", 0.9658, 0.1164, 0.8147], ["Tm", 0.6429, 0.7008, 0.8357], ["Ga", 0.0113, 0.9959, 0.8492], ["O", 0.2727, 0.2612, 0.8942], ["O", 0.0141, 0.6985, 0.7813], ["Tm", 0.3121, 0.0927, 0.8758], ["O", 0.4826, 0.1985, 0.5492], ["O", 0.0374, 0.3335, 0.8544], ["O", 0.0274, 0.6082, 0.8819], ["O", 0.6178, 0.9343, 0.6813], ["O", 0.8211, 0.995, 0.6342], ["O", 0.5962, 0.3037, 0.919], ["Tm", 0.668, 0.1445, 0.9044], ["Tm", 0.0297, 0.1363, 0.6396], ["O", 0.2136, 0.0955, 0.6015], ["Ga", 0.6835, 0.6761, 0.9298], ["O", 0.4188, 0.8848, 0.482], ["O", 0.2951, 0.987, 0.7481], ["O", 0.8134, 0.2782, 0.8813], ["O", 0.8563, 0.311, 0.7873], ["Tm", 0.7243, 0.9572, 0.7991], ["O", 0.7165, 0.1086, 0.8389], ["O", 0.8694, 0.9138, 0.849], ["Tm", 0.9834, 0.5895, 0.7258], ["O", 0.8112, 0.917, 0.7354], ["O", 0.7025, 0.2641, 0.5125], ["Tm", 0.6989, 0.4243, 0.8898], ["Ga", 0.2255, 0.8494, 0.8564], ["O", 0.1725, 0.0096, 0.8429], ["Ga", 0.5228, 0.4778, 0.8226], ["O", 0.3875, 0.3414, 0.4715], ["Tm", 0.1695, 0.0836, 0.78], ["O", 0.066, 0.8324, 0.8646], ["O", 0.7699, 0.7605, 0.7931], ["O", 0.1063, 0.1106, 0.4849], ["O", 0.6825, 0.9554, 0.9275], ["Ga", 0.2419, 0.4899, 0.7906], ["O", 0.5508, 0.476, 0.7654], ["O", 0.6897, 0.5095, 0.829], ["O", 0.3127, 0.5806, 0.7476], ["O", 0.1741, 0.9458, 0.5449], ["O", 0.9169, 0.7526, 0.6942], ["Tm", 0.7496, 0.4204, 0.5439], ["O", 0.5194, 0.4973, 0.8827], ["O", 0.4751, 0.248, 0.7358], ["Tm", 0.8647, 0.9356, 0.9167], ["Tm", 0.3821, 0.7622, 0.5938], ["O", 0.8873, 0.2664, 0.6455], ["O", 0.6622, 0.7116, 0.7011], ["O", 0.7728, 0.7181, 0.8843], ["O", 0.5751, 0.0215, 0.7648], ["Tm", 0.8809, 0.9922, 0.5649], ["O", 0.3462, 0.1284, 0.8104], ["O", 0.6497, 0.8035, 0.5189], ["O", 0.7066, 0.0496, 0.5602], ["Ga", 0.2423, 0.3529, 0.6325], ["O", 0.5761, 0.0367, 0.4899], ["Ga", 0.966, 0.5664, 0.5436], ["O", 0.0523, 0.6468, 0.5826], ["Tm", 0.5372, 0.0974, 0.7047], ["O", 0.7054, 0.5865, 0.5253], ["Tm", 0.7041, 0.2671, 0.6443], ["O", 0.7503, 0.7866, 0.5994], ["O", 0.8928, 0.3322, 0.9778], ["O", 0.583, 0.1327, 0.6332], ["O", 0.9736, 0.8053, 0.9477], ["O", 0.9406, 0.0828, 0.6998], ["O", 0.1051, 0.3542, 0.9403], ["O", 0.4853, 0.0809, 0.9029], ["O", 0.3833, 0.3058, 0.6188], ["O", 0.1161, 0.9802, 0.6638], ["O", 0.4665, 0.8032, 0.751], ["O", 0.0031, 0.8731, 0.5939], ["Ga", 0.3839, 0.3073, 0.5295], ["Tm", 0.001, 0.9127, 0.7104], ["Tm", 0.2562, 0.6306, 0.6739], ["Tm", 0.4397, 0.4208, 0.7173], ["O", 0.4667, 0.6362, 0.8208], ["Tm", 0.2169, 0.5412, 0.5572], ["O", 0.289, 0.0765, 0.9492], ["O", 0.6548, 0.4057, 0.6024], ["O", 0.5621, 0.1329, 0.9818], ["Tm", 0.0696, 0.7962, 0.5367], ["Ga", 0.1376, 0.788, 0.7699], ["O", 0.2552, 0.7181, 0.5324], ["Tm", 0.5301, 0.8944, 0.8967], ["Ga", 0.6176, 0.1448, 0.5292], ["Tm", 0.3806, 0.6268, 0.8852], ["O", 0.8171, 0.1126, 0.9454], ["O", 0.003, 0.119, 0.5719], ["Tm", 0.7011, 0.5454, 0.6744], ["O", 0.534, 0.6544, 0.5884], ["O", 0.2964, 0.3572, 0.7664], ["O", 0.9099, 0.7009, 0.5218], ["Tm", 0.1459, 0.3739, 0.7171], ["O", 0.1706, 0.7723, 0.7138], ["O", 0.1054, 0.1728, 0.9829], ["O", 0.4733, 0.3297, 0.8329], ["O", 0.5894, 0.8765, 0.833], ["Ga", 0.6634, 0.6995, 0.5634], ["Tm", 0.4326, 0.9524, 0.7924], ["O", 0.2638, 0.7742, 0.8041], ["Ga", 0.2232, 0.2507, 0.9507], ["O", 0.4541, 0.8911, 0.9629], ["Tm", 0.4773, 0.4821, 0.6055], ["Ga", 0.4434, 0.0474, 0.9597], ["O", 0.3664, 0.3043, 0.9724], ["O", 0.7398, 0.5296, 0.9395]]}, "definitions": "The barrier for holes is the channel's valence edge less the insulator's, and that for electrons is the insulator's conduction edge less the channel's. By our own rule, the glass's valence edge passes over one filled level for every 20 anions, which in oxides usually puts it 0.2 to 0.7 eV under the highest, and with nitrogen can put it further. Its conduction edge passes over up to as many empty levels that are spread over fewer than ten atoms.", "run_times": ["r²SCAN and HSE06 on the channel's crystal in our DFT code (8 atoms): 279 s on 16 vCPUs (AMD EPYC).", "melt, quench and vibrations of the glass with PET-MAD, 6 runs (105 atoms): 3,991 to 8,669 s each on 4 vCPUs (AMD EPYC).", "r²SCAN relaxation of the glass in our DFT code, 6 runs (105 atoms): 223 to 891 s each on 16 vCPUs (AMD EPYC, Intel Xeon).", "levels of the glass in our DFT code, once with HSE06 and twice with dielectric-dependent PBE0, 6 runs (105 atoms): 265 to 707 s each on 16 vCPUs (AMD EPYC, Intel Xeon).", "melt and quench of the insulator on the channel with PET-MAD, 10 runs (250 atoms): 590 to 1,364 s each on 16 vCPUs (AMD EPYC, Intel Xeon).", "r²SCAN relaxation of the stack in our DFT code, 10 runs (250 atoms): 371 to 1,033 s each on 16 vCPUs (AMD EPYC, Intel Xeon)."]}